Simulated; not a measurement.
{"subject": "Segregation of Ni in place of Al to the coincidence interface of NiAl(110) with Ru(0001)", "series": ["Guests in place of Al at the coincidence interface of NiAl(110) with Ru(0001), in which the guest changes", "Ni in place of Al at the interfaces of NiAl (CsCl type), in which the other material or the faces that meet changes"], "method": "Plane-wave PAW r²SCAN, at a cutoff of 480 eV, with no spin–orbit coupling, zero-point energy or entropy. The periodic cell has 172 sites and one guest for every 0.93 nm² of the interface, 8.1 Å from its images. Its size is fixed, and its second interface, whose atoms are held, is 14.3 Å away across the NiAl. The learned potential PET-MAD proposed forms at the interface from 61 starts. r²SCAN relaxed 7 of those forms, mostly the likeliest to be lowest. The perfect crystal, in a cell of 128 sites, was searched likewise. A guest beside a vacancy wasn't tried, and a large one may lie lower there. Nor was it tried on the sites of the Ru or inside that, where it may lie lower. Relaxations ran to 0.015 eV/Å, looser than the program's default, on 4 k-points with a Gaussian smearing of 0.25 eV. Each energy is a single point on 25 k-points, at a smearing of 0.15 eV, with a search for lower electronic states, extrapolated to no smearing. In those the program solves a few k-points and interpolates to the rest, which isn't its default, and the search's trials take a coarser mesh. The other cells' meshes are about as dense. The other methods are such single points on r²SCAN's lowest structures, scaled to their own volume of NiAl: PBEsol (360 eV, lengths × 0.9993) and RPBE (360 eV, lengths × 1.0186). Neighbours are an element's atoms up to 1.25 times as far as its nearest. A segregation energy is a form's energy less that of the guest's lowest form in the perfect crystal, so a negative one means that the interface binds it. Whether the guest would dissolve or precipitate isn't tested.", "known_errors": "In our tests on 6 cases at interfaces, twice the area moved the lowest segregation energy by 0.04 eV on average (8% of the mean size, and at most 0.11 eV), and the change in the work of separation by 0.07 eV on average (8% of the mean size, and at most 0.18 eV). Harder searches on other potentials found a form over 0.05 eV lower, in the bulk or at the interface, in none of 20 random cases, and on the faces in 4 of 20. None of those tests had a compound wire or SiO2. ", "lab_check": "Too few measurements could be compared to pass or fail our segregation energies at interfaces. Against the only one, a loosely measured enthalpy at Al's interface with Al₂O₃, r²SCAN bound the guest too weakly, by 57% of the measured size.", "clean_interface": {"method": "r²SCAN", "surface_cells_of_wire_and_partner": [8, 15], "angle_between_their_shortest_lattice_vectors_deg": 30.0, "wire_strain_percent": 0, "partner_principal_strains_percent": [-0.2, -2.2], "wire_thickness_A": 14.3, "partner_thickness_A": 8.7, "wire_atoms_in_a_full_layer": 16, "wire_atoms_added_at_the_interface": 0, "wires_outer_layers": [{"atoms": 16, "spacing_from_the_partners_first_layer_A": 2.24}], "pairs_across_the_interface": {"Al-Ru": {"shortest_A": 2.43, "within_3.2_A": {"pairs_per_nm2": 25.9, "mean_A": 2.75}}, "Ni-Ru": {"shortest_A": 2.44, "within_3.24_A": {"pairs_per_nm2": 24.8, "mean_A": 2.77}}}, "work_of_separation_J_m2": 3.7, "work_of_parting_one_layer_within_the_wire_J_m2": 3.58, "found_by": "learned potentials' searches over translations and the number of the wire's formula units, with the lowest forms relaxed in r²SCAN. The orientation and termination were chosen, and the interface was kept sharp."}, "in_the_perfect_crystal": [{"form": "in place of Al", "r²SCAN": {"site_without_the_guest": {"neighbours": "8 Ni at a mean 2.48 Å and 6 Al at a mean 2.86 Å", "Voronoi_volume_A3": 11.7}, "guest_to_neighbours_A": {"Ni": [2.49, 2.49, 2.49, 2.49, 2.49, 2.49, 2.5, 2.5], "Al": [2.8, 2.8, 2.8, 2.8, 2.81, 2.81]}, "guest_Voronoi_volume_A3": 11.7, "largest_move_of_the_host_A": 0.06, "guest_Bader_charge_e": -0.22}}], "at_the_interface": [{"form": "in place of Al, 3.1 Å from the plane", "such_places_per_nm2": 1.08, "r²SCAN": {"site_without_the_guest": {"neighbours": "8 Ni at a mean 2.51 Å and 6 Al at a mean 2.82 Å", "Voronoi_volume_A3": 11.9}, "guest_to_neighbours_A": {"Ni": [2.5, 2.5, 2.5, 2.5, 2.54, 2.55, 2.62, 2.63], "Al": [2.56, 2.56, 2.78, 2.8, 2.88, 2.89]}, "guest_Voronoi_volume_A3": 11.8, "largest_move_of_the_host_A": 0.12, "guest_Bader_charge_e": -0.37, "segregation_energy_eV": -0.2}}, {"form": "in place of Al, 3.1 Å from the plane", "such_places_per_nm2": 1.08, "r²SCAN": {"site_without_the_guest": {"neighbours": "8 Ni at a mean 2.50 Å and 6 Al at a mean 2.82 Å", "Voronoi_volume_A3": 11.9}, "guest_to_neighbours_A": {"Ni": [2.5, 2.5, 2.5, 2.5, 2.54, 2.55, 2.6, 2.62], "Al": [2.58, 2.58, 2.76, 2.81, 2.88, 2.88]}, "guest_Voronoi_volume_A3": 11.8, "largest_move_of_the_host_A": 0.13, "guest_Bader_charge_e": -0.35, "segregation_energy_eV": -0.18}}, {"form": "in place of Al, 3.2 Å from the plane (the tightest site)", "such_places_per_nm2": 1.08, "r²SCAN": {"site_without_the_guest": {"neighbours": "8 Ni at a mean 2.46 Å and 6 Al at a mean 2.92 Å", "Voronoi_volume_A3": 11.5}, "guest_to_neighbours_A": {"Ni": [2.39, 2.41, 2.45, 2.46, 2.49, 2.49, 2.5, 2.5], "Al": [2.71, 2.71, 2.77, 2.79, 3.1, 3.11]}, "guest_Voronoi_volume_A3": 11.4, "largest_move_of_the_host_A": 0.07, "guest_Bader_charge_e": -0.24, "segregation_energy_eV": -0.05}}, {"form": "in place of Al, 3.1 Å from the plane", "such_places_per_nm2": 1.08, "r²SCAN": {"site_without_the_guest": {"neighbours": "8 Ni at a mean 2.49 Å and 6 Al at a mean 2.86 Å", "Voronoi_volume_A3": 11.8}, "guest_to_neighbours_A": {"Ni": [2.49, 2.49, 2.51, 2.51, 2.52, 2.53, 2.55, 2.57], "Al": [2.63, 2.63, 2.76, 2.89, 2.89, 2.89]}, "guest_Voronoi_volume_A3": 11.8, "largest_move_of_the_host_A": 0.18, "guest_Bader_charge_e": -0.3, "segregation_energy_eV": -0.04}}, {"form": "in place of Al, 3.2 Å from the plane", "such_places_per_nm2": 1.08, "r²SCAN": {"site_without_the_guest": {"neighbours": "8 Ni at a mean 2.45 Å and 6 Al at a mean 2.91 Å", "Voronoi_volume_A3": 11.5}, "guest_to_neighbours_A": {"Ni": [2.38, 2.42, 2.44, 2.45, 2.48, 2.48, 2.5, 2.5], "Al": [2.71, 2.71, 2.79, 2.79, 3.09, 3.1]}, "guest_Voronoi_volume_A3": 11.4, "largest_move_of_the_host_A": 0.07, "guest_Bader_charge_e": -0.24, "segregation_energy_eV": -0.04}}, {"form": "in place of Al, 3.1 Å from the plane", "such_places_per_nm2": 1.08, "r²SCAN": {"site_without_the_guest": {"neighbours": "8 Ni at a mean 2.47 Å and 6 Al at a mean 2.87 Å", "Voronoi_volume_A3": 11.7}, "guest_to_neighbours_A": {"Ni": [2.49, 2.49, 2.5, 2.5, 2.5, 2.51, 2.52, 2.53], "Al": [2.69, 2.69, 2.77, 2.87, 2.87, 2.9]}, "guest_Voronoi_volume_A3": 11.7, "largest_move_of_the_host_A": 0.17, "guest_Bader_charge_e": -0.25, "segregation_energy_eV": -0.01}}, {"form": "in place of Al, 1.1 Å from the plane (the roomiest site)", "such_places_per_nm2": 2.16, "r²SCAN": {"site_without_the_guest": {"neighbours": "6 Ni at a mean 2.49 Å, 3 Ru at a mean 2.74 Å and 4 Al at a mean 2.90 Å", "Voronoi_volume_A3": 12.6}, "guest_to_neighbours_A": {"Ru": [2.4, 2.89, 2.89], "Ni": [2.41, 2.49, 2.54, 2.55, 2.55, 2.55], "Al": [2.63, 2.67, 2.93, 3.07]}, "guest_Voronoi_volume_A3": 12.4, "largest_move_of_the_host_A": 0.17, "guest_Bader_charge_e": -0.19, "segregation_energy_eV": 0.16}}], "lowest_form": {"segregation_energy_eV": {"r²SCAN": -0.2, "PBEsol": -0.21, "RPBE": -0.18}, "agreement": "The methods agree on the sign. In r²SCAN, PBEsol and RPBE the interface binds the guest. They span 0.03 eV, or 14% of the largest."}, "cohesion": {"method": "The cell is parted between its two materials by 13 Å of vacuum, with a dipole correction, and relaxed. The change in the work of separation is the guest's energy on the faces less that in its lowest form at the interface (Rice and Wang's measure), so a positive one strengthens it and a negative one embrittles it. This is ideal brittle parting, with no plasticity, and it matters only as far as the guest gathers there. r²SCAN relaxed 2 of the potential's forms on the faces. The two materials stay joined at the cell's second interface.", "lab_check": "This sort missed its lab check, of the sign of a guest's effect on adhesion. With the guest in the lowest form that counted on either face, r²SCAN (in some cases r²SCAN+rVV10) had the right sign in 12 of 13 cases where it lowers a measured adhesion, and in 6 of 11 where it raises one (3 of 11 before we found values on oxides' faces unsound, and stopped counting them). With the guest kept on the wire's face those were 9 of 13 and 9 of 11. Most of the measurements are loose, and a bare face can be far more reactive than a real one.", "doubts": ["Some of these results are doubtful; see the notes after them."], "with_the_guest_on_the_face_of_the_wire": {"form": "in place of Al, 2.2 Å beneath the outermost plane of the face of NiAl", "r²SCAN": {"site_without_the_guest": {"neighbours": "8 Ni at a mean 2.46 Å and 6 Al at a mean 2.88 Å", "Voronoi_volume_A3": 11.5}, "guest_to_neighbours_A": {"Ni": [2.4, 2.4, 2.46, 2.46, 2.48, 2.48, 2.48, 2.48], "Al": [2.78, 2.78, 2.83, 2.84, 2.89, 2.89]}, "guest_Voronoi_volume_A3": 11.4, "largest_move_of_the_host_A": 0.08, "guest_Bader_charge_e": -0.18, "change_in_work_function_eV": 0.0, "segregation_energy_eV": 0.0}, "change_in_work_of_separation_eV_per_guest": {"r²SCAN": 0.2, "PBEsol": 0.23, "RPBE": 0.21}, "at_this_coverage": {"r²SCAN": {"J_m2": 0.03, "percent_of_the_clean_work": 0.9}}, "agreement": "The methods agree on the sign. In r²SCAN, PBEsol and RPBE it raises the work of this parting, which may not be the easiest. They span 0.03 eV, or 13% of the largest."}, "with_the_guest_on_the_face_of_the_other_material": "No form there counted, so there's no value, though that parting may be the easier one.", "notes_on_the_results": {"doubts": ["The clean NiAl parts more easily within itself, so this isn't where the joint would break, and its own atoms may also gain by staying on the other face."]}}, "structure": {"about": "The lowest form at the interface, relaxed in r²SCAN, in Å, from the guest outwards. The interface is normal to z.", "cell": [[0.0, 8.099, 0.0], [-11.454, -4.05, 0.0], [-1.27, 0.0, 22.998]], "atoms": "Ni 0.00 0.00 0.00; Ni 1.43 -2.05 -0.08; Ni 1.44 2.05 -0.08; Ni -1.45 2.03 -0.08; Ni -1.45 -2.04 -0.08; Ni 1.39 0.00 -2.13; Ni -1.42 0.00 -2.12; Al -0.01 -1.72 1.89; Al -0.02 1.73 1.89; Ni 1.73 0.00 1.97; Ni -1.72 0.00 1.99; Al 2.77 0.00 -0.16; Al -2.79 0.00 -0.14; Al -0.01 1.99 -2.08; Al -0.01 -2.00 -2.08; Ru 0.16 0.00 4.04; Al 0.00 4.05 -0.16; Al 2.85 2.02 -2.13; Al 2.84 -2.03 -2.13; Al -2.87 2.03 -2.12; Al -2.87 -2.03 -2.12; Al -2.90 -2.14 1.97; Al -2.90 2.14 1.97; Al 2.89 -2.21 1.96; Al 2.89 2.22 1.96; Al -0.02 0.00 -4.15; Ni 4.19 0.00 1.78; Ni -1.22 -4.05 1.88; Ni -4.30 0.00 1.72; Ni 1.21 4.05 1.91; Ni 4.27 2.03 -0.09; Ni 4.27 -2.04 -0.09; Ni -4.30 2.04 -0.10; Ni -4.30 -2.04 -0.10; Ni 4.27 0.00 -2.12; Ni -4.30 0.00 -2.12; Ni 1.42 4.05 -2.14; Ni -1.44 -4.05 -2.13; Ni 1.41 2.02 -4.15; Ni 1.40 -2.03 -4.15; Ni -1.44 2.03 -4.14; Ni -1.44 -2.03 -4.14; Ru -2.07 -1.34 4.19; Ru -2.07 1.34 4.19; Al 2.84 4.05 -0.08; Al -2.84 -4.05 -0.06; Ru 0.20 -2.76 4.14; Ru 0.20 2.77 4.14; Al 2.83 0.00 -4.14; Ru 2.46 -1.27 4.18; Ru 2.46 1.28 4.19; Al -2.86 0.00 -4.14; Al 5.70 0.00 -0.11; Al -0.02 -4.05 -4.15; Ru -4.38 0.01 4.17; Ru -2.16 -4.04 4.15; Ni 4.27 4.05 -2.13; Ni -4.37 -4.05 1.91; Ni -4.30 -4.05 -2.10; Ru 2.53 4.05 4.08; Ni 4.27 2.02 -4.16; Ni 4.28 -2.02 -4.16; Ni -4.31 2.02 -4.15; Ni -4.31 -2.02 -4.15; Ni 4.45 4.05 1.93; Ni 1.40 0.00 -6.18; Ni -1.44 0.00 -6.17; Ru 4.84 0.00 4.14; Al -5.72 -2.07 1.96; Al 5.71 2.02 -2.13; Al 5.71 -2.03 -2.13; Ru -1.35 0.00 6.32; Ru 0.93 -1.35 6.25; Ru 0.93 1.36 6.25; Al 2.85 4.05 -4.16; Al -2.88 -4.05 -4.15; Al -0.02 2.02 -6.19; Al -0.02 -2.02 -6.19; Ru -4.38 -2.69 4.17; Ru 4.75 2.73 4.17; Ru -1.34 -2.71 6.25; Ru -1.34 2.71 6.25; Al 5.71 4.05 -0.15; Al 5.72 0.00 -4.15; Ru 3.26 0.00 6.27; Al 2.83 2.03 -6.19; Al 2.83 -2.03 -6.19; Al -2.87 2.03 -6.18; Al -2.87 -2.03 -6.18; Ru -3.63 -1.34 6.27; Ru -3.63 1.34 6.27; Ni 4.27 0.00 -6.16; Ni -4.31 0.00 -6.16; Ni 1.41 4.05 -6.18; Ni -1.46 -4.05 -6.17; Ru 0.96 4.05 6.29; Ru 3.22 -2.69 6.28; Ru 3.22 2.70 6.28; Ru -4.38 -5.40 4.17; Al 5.70 4.05 -4.15; Al -0.02 0.00 -8.24; Ru 4.75 5.37 4.17; Ru -3.66 -4.05 6.29; Ru 0.18 0.00 8.35; Al -5.72 -6.03 1.96; Ni 4.26 4.05 -6.21; Ni -4.30 -4.05 -6.19; Ni 1.40 2.01 -8.25; Ni 1.40 -2.02 -8.25; Ni -1.45 2.01 -8.25; Ni -1.45 -2.02 -8.25; Ru -5.93 0.00 6.26; Al 2.83 0.00 -8.16; Al -2.87 0.00 -8.14; Al 5.71 2.02 -6.18; Al 5.71 -2.03 -6.18; Ru -2.09 1.35 8.42; Ru -2.09 -1.35 8.42; Ru 0.19 2.71 8.42; Ru 0.19 -2.71 8.42; Ru 2.47 -1.34 8.41; Ru 2.47 1.34 8.41; Ru -5.93 -2.70 6.28; Al -0.03 -4.05 -8.16; Ni 4.26 2.05 -8.22; Ni 4.26 -2.05 -8.22; Ni -4.31 2.04 -8.22; Ni -4.31 -2.04 -8.22; Ru -4.42 0.00 8.42; Ru -2.13 -4.05 8.37; Al 2.81 4.05 -8.26; Al -2.87 -4.05 -8.24; Ru 2.49 4.05 8.38; Ru 4.78 0.00 8.42; Ru -4.39 -2.69 8.40; Al 5.70 0.00 -8.18; Ru 4.76 2.70 8.40; Ru -5.93 -5.40 6.28; Ni -1.70 0.00 -10.25; Ni 1.65 0.00 -10.27; Al -0.03 1.80 -10.27; Al -0.03 -1.80 -10.27; Ru 0.90 1.32 10.49; Ru 0.90 -1.33 10.49; Ru -1.35 0.00 10.63; Al 5.72 4.05 -8.19; Al 2.87 2.16 -10.28; Al 2.87 -2.16 -10.28; Al -2.93 2.18 -10.28; Al -2.93 -2.18 -10.28; Ru -4.39 -5.41 8.40; Ni 4.24 0.00 -10.06; Ni -4.24 0.00 -10.08; Ru -1.35 2.78 10.50; Ru -1.35 -2.78 10.50; Ru 3.24 0.00 10.50; Ni 1.18 4.05 -10.22; Ni -1.27 -4.05 -10.21; Ru 4.76 5.40 8.40; Ru -3.61 1.28 10.50; Ru -3.61 -1.29 10.50; Ru 3.20 2.69 10.51; Ru 3.20 -2.70 10.51; Ru 1.00 4.05 10.55; Ni 4.37 4.05 -10.24; Ni -4.44 -4.05 -10.23; Ru -3.71 -4.05 10.58; Al 5.70 2.04 -10.28; Al 5.70 -2.05 -10.28; Ru -5.99 0.00 10.53; Ru -5.92 -2.72 10.51; Ru -5.92 -5.38 10.51"}, "run_times": ["relaxations with the learned potential PET-MAD, which propose the guest's sites, 3 runs (128 to 172 atoms): 34 to 300 s each on 16 vCPUs (AMD EPYC).", "r²SCAN relaxation, 4 runs (128 to 172 atoms): 86 to 360 s each on 8 vCPUs (AMD EPYC, Intel Xeon).", "r²SCAN single point, with a search for lower electronic states, in the DFT code, 10 runs (128 to 172 atoms): 30 to 83 s each on one H200.", "r²SCAN single point, with a search for lower electronic states, in the DFT code, 2 runs (128 to 172 atoms): 240 to 1,524 s each on 16 vCPUs (AMD EPYC, Intel Xeon).", "PBEsol stresses of the perfect crystal, for its lattice, in the DFT code (2 atoms): 5 s on 16 vCPUs (AMD EPYC).", "PBEsol single point, with a search for lower electronic states, in the DFT code, 3 runs (128 to 172 atoms): 22 to 28 s each on one H200.", "PBEsol single point, with a search for lower electronic states, in the DFT code, 3 runs (128 to 172 atoms): 56 to 771 s each on 16 vCPUs (AMD EPYC).", "RPBE stresses of the perfect crystal, for its lattice, in the DFT code (2 atoms): 7 s on 16 vCPUs (AMD EPYC).", "RPBE single point, with a search for lower electronic states, in the DFT code, 4 runs (128 to 172 atoms): 24 to 33 s each on one H200.", "RPBE single point, with a search for lower electronic states, in the DFT code, 2 runs (128 to 172 atoms): 88 to 796 s each on 16 vCPUs (AMD EPYC).", "r²SCAN relaxation, 7 runs (172 atoms): 296 to 607 s each on 16 vCPUs (AMD EPYC, Intel Xeon).", "r²SCAN relaxation, 4 runs (172 atoms): 13 to 36 s each on one H200."]}